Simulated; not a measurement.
{"formula": "MgGa8Al2", "space_group": "Cmmm", "property": "relaxed structure and formation energy", "method": {"name": "r²SCAN", "program": "dft", "known_error": "On alloys and other crystals with few anions or none in our tests, it missed measured formation enthalpies by 0.05 eV per atom and volumes by 1.5% on average. Its competing phases and elements may have used any of our builds. Put on one zero, their energies agreed within 0.13 meV per atom in nine of ten, but about one magnetic run in fifty ended in another state."}, "notes": ["The hull is built from a list of measured and predicted phases of these elements, in the same method. Most of those were relaxed by a learned potential and then loosely by DFT, which in a few left the potential's cell as it was.", "The states at the Fermi level are averaged over about 0.1 eV.", "A label such as Ga1 counts that element's sites, in the structure's order.", "The formation energy is relative to hcp Mg, α-Ga and fcc Al."], "values": {"formation_energy_eV_per_atom": 0.087, "energy_above_hull_meV_per_atom": 131, "cohesive_energy_eV_per_atom": 2.79, "band_gap_eV": 0.0, "states_at_fermi_level_per_eV_per_atom": 0.38, "unenhanced_sommerfeld_coefficient_mJ_per_K2_per_mol_of_atoms": 0.89, "density_g_per_cm3": 5.26, "volume_Å3_per_atom": 18.26, "magnetic_order": "none", "dimensions_of_bonding": 3, "is_polar": false, "nearest_neighbours_Å": {"Ga–Al": 2.66, "Mg–Ga": 2.83}, "neighbours": {"Mg": "12 Ga (2 at 2.83, 2 at 2.84 and 8 at 3.04 Å) [cuboctahedron]", "Ga1": "4 Al at 2.80 Å, 1 Mg at 2.84 Å and 5 Ga (4 at 2.87 and 1 at 2.89 Å)", "Ga2": "2 Al at 2.66 Å, 4 Ga at 2.73 Å and 1 Mg at 2.83 Å", "Ga3": "1 Al at 2.70 Å, 6 Ga at 2.73 to 3.21 Å and 2 Mg at 3.04 Å", "Al": "8 Ga (2 at 2.66, 2 at 2.70 and 4 at 2.80 Å) and 1 Al at 2.89 Å"}, "shortest_distances_of_other_pairs_Å": {"Mg–Mg": 3.83}, "lowest_mixture_of_other_formulas": [{"formula": "Ga", "share_of_atoms": 0.5}, {"formula": "Mg2Ga5", "space_group": "I4/mmm", "share_of_atoms": 0.318, "formation_energy_eV_per_atom": -0.137, "structure_is_from": "the Materials Project"}, {"formula": "Al", "share_of_atoms": 0.182}], "energy_above_that_mixture_meV_per_atom": 131}, "structure": {"cell": {"a": 8.576, "b": 12.244, "c": 3.826}, "sites": [["Mg", "2a", 0, 0, 0], ["Ga", "4g", 0.3313, 0, 0], ["Ga", "4i", 0, 0.2313, 0], ["Ga", "8q", 0.1869, 0.1418, 0.5], ["Al", "4j", 0, 0.3819, 0.5]], "relaxed_in": "r²SCAN", "before_relaxation": {"source": "a calculated one from the Alexandria database", "space_group": "C2/m", "cell": {"a": 8.797, "b": 12.049, "c": 3.969, "beta": 93}, "sites": [["Mg", "2a", 0, 0, 0], ["Ga", "4g", 0, 0.2362, 0], ["Ga", "4i", 0.329, 0, 0.0022], ["Ga", "8j", 0.1848, 0.1411, 0.5106], ["Al", "4h", 0, 0.383, 0.5]]}}, "notes_on_the_results": {"notes": ["DFT reaches this structure both by itself and after a learned potential has taken the relaxation's first steps. No distortion of lower symmetry was looked for, except any that an order of spins or orbitals brings, so the crystal may be unstable against one.", "The crystal's relaxation began in space group C2/m with 11 atoms in the primitive cell, and ended within 0.03 Å of the higher symmetry of space group Cmmm.", "Another structure of this formula, one from Alexandria in space group C2/m, lies 21 meV per atom below the crystal. That structure has a formation energy of 0.066 eV per atom and 17.5 Å³ per atom, and is listed with 11 atoms in its primitive cell. On its own mesh of k-points, that structure's gap is zero in r²SCAN.", "No moments survive from a start with parallel spins."]}, "run_times": {"relaxation_and_ground_state": ["The learned potential PET-MAD, first guess at the structure, which DFT may not use (11 atoms): 15 s on 4 vCPUs (AMD EPYC).", "r²SCAN single point, 4 runs (11 atoms): from 13 s (45 k-points, spin-polarised) to 17 s (160 k-points, light settings) on 4 vCPUs (Intel Xeon), summing to 62 s.", "r²SCAN single point, 2 runs (11 atoms, 160 k-points, spin-polarised, light settings): 4 to 16 s each on 16 vCPUs.", "r²SCAN relaxation, 7 runs (11 atoms): from 6 s (72 k-points, 2 steps) to 35 s (432 k-points, 6 steps) on 16 vCPUs (Intel Xeon), summing to 2.5 min.", "r²SCAN single point with band energies (11 atoms, 240 k-points, bands at 320 k-points): 8 s on 16 vCPUs (AMD EPYC).", "Together these used 52 vCPU-minutes."]}}